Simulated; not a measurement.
{"formula": "Cs2MnSe3", "space_group": "Cmcm", "property": "plasma frequency and Fermi velocity", "method": {"name": "r²SCAN+rVV10", "program": "The DFT code and BoltzTraP2 26.3.1", "known_error": "In our tests on 28 metals, its plasma frequencies missed the measured ones by 13% in the median and were mostly too high, most of all in the magnets Fe and FeSn, at 1.7 and 2.6 times the measured."}, "notes": ["These are the figures of the magnetic order that is given, and can change much with that order.", "The remaining notes are on the crystal's structure and ground state.", "r²SCAN+rVV10 can give a metal moments that are too large, or that the real one lacks, and can choose the wrong order."], "caution": "Some of these results are doubtful; see the notes after them.", "structure": {"cell": {"a": 12.859, "b": 9.388, "c": 6.582}, "sites": [["Cs", "8g", 0.1506, 0.16, 0.25], ["Mn", "4c", 0, 0.5705, 0.25], ["Se", "4c", 0, 0.8241, 0.25], ["Se", "8e", 0.3706, 0, 0]], "relaxed_in": "r²SCAN+rVV10", "starting_structure": "a calculated one from the Alexandria database"}, "values": {"plasma_frequency_eV": null, "rms_fermi_velocity_1e5_m_per_s": null, "resistivity_times_mean_free_path_1e-16_ohm_m2": null, "spin_polarisation_of_current_percent": null}, "ground_state": {"method": "r²SCAN+rVV10", "program": "dft", "energy_above_hull_meV_per_atom": 66, "magnetic_order": "ferromagnetic", "kind_of_order_is_decided_in_this_method": false}, "notes_on_the_results": {"notes": ["The sums over the Fermi surface are at 300 K, without spin–orbit coupling. The plasma frequency is Drude's, unscreened. All electrons are taken to have one mean free path λ, which isn't calculated. Correlations that make electrons heavier are left out. The figures below failed a check, so they are only a guide, and aren't given as values.", "The plasma frequency is 1.52 eV along c, 0.24 along b and 0.12 along a, with a root mean square of 0.89. The root-mean-square velocity is 3.21 × 10⁵ m/s.", "The resistivity times λ is 79.3 × 10⁻¹⁶ Ω m² along c, 1900 along b and 7000 along a, with a harmonic mean of 226. A product of over 999 isn't given as a value, since it is only rough, and the k-mesh's noise can make it far too low.", "The mean plasma frequency is 0.89 eV for the majority spin and 0.01 eV for the minority spin, which add in squares. In these sums the two spins have 0.10 and 0.00 states per eV and atom. With one relaxation time, the current's spin polarisation is 100%, in favour of the majority spin.", "These figures aren't settled: between the two densest k-meshes that were used, the lowest, the middle and the highest plasma frequency differ by 0.00, 0.02 and 0.12 eV, and their root mean square by 8%.", "A plasma frequency under 0.2 eV may be mostly the k-mesh's noise.", "A check of the slopes at some points suggests that the interpolation makes the plasma frequency about 4% too low.", "The remaining notes are on the crystal's structure and ground state.", "The magnetic order is undecided, since the lowest states are too close to rank with confidence.", "The ground state's bands, in r²SCAN+rVV10, touch or overlap only slightly, and that functional can close a real gap."]}, "run_times": {"this_property": ["r²SCAN+rVV10 single point with band energies, 36 runs (12 atoms, 240 k-points, spin-polarised): from 32 s (bands at 96 k-points) to 2.6 min (bands at 717 k-points) on 16 vCPUs, summing to 56 min.", "BoltzTraP2, band interpolation and Boltzmann transport, 5 runs (12 atoms, 9 bands): from 3 s (42 irreducible k-points) to 15 s (1,635 irreducible k-points) on 4 vCPUs (Intel Xeon), summing to 30 s.", "BoltzTraP2, band interpolation and Boltzmann transport, 2 runs (12 atoms, 9 bands): 51 s (4,421 irreducible k-points) and 9.9 min (12,195 irreducible k-points) on 32 vCPUs.", "Together these used 21 vCPU-hours."]}}